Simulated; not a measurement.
{"what": "Modifying a surface, as before an etch: added Br, on bare Al(100)", "coverage": "1 Br atom in the cell, which is 0.8 per nm², or 1/16 for each (1×1) cell of the unreconstructed face", "series": "The coverage changes, through 1, 4, 8, 12, 16 and 24 in the cell.", "method": "Plane-wave PAW DFT in our DFT code, with a smooth cutoff centred on 570 eV, a Γ-centred 3×3 mesh, a dipole correction, and Gaussian smearing of 0.2 eV, extrapolated to zero. Slabs and gases were relaxed in r²SCAN+rVV10. RPBE and rev-vdW-DF2 are single points on the r²SCAN+rVV10 structures and lattice, and of those only rev-vdW-DF2 has dispersion. The cell keeps the untreated lattice, so a modified layer can be strained. Energies have no zero-point, thermal or spin–orbit terms, and none is a barrier. Each slab's energy had a search for lower electronic states, spin-polarised ones included. Each gas is the lowest of a few shapes, in each functional's own lowest spin, which needn't be the measured ground state.", "starting_surface": "Al₈₀, over 127.3 Å². The slab was cut from the bulk crystal, with 5 atomic layers. The lowest 2 are held at the bulk's places.", "search": "Basin hopping with short anneals, on the learned potentials PET-MAD-XS and PET-MAD-S (1.6), which have no spin, tried 6,653 structures, with the added atoms on the surface, in its bonds and beneath it. The lowest structures with other added elements were also tried here, first on a learned potential. The surface's own atoms could move, but none was added or lost. A structure didn't count if a molecule had come off, if two like added atoms had bonded, if one lay among the held atoms, or if it stood over 6 Å above the starting top. DFT calculated 5 of them and relaxed 3, with PET-MAD-S choosing the optimiser's steps. DFT ranked them without spin, apart from the few that had a search for lower states. The lowest in this cell needn't be the real surface's form, nor one that it can reach.", "known_errors": "This kind's check against measurements passed for structures, and missed for energies and levels. In r²SCAN+rVV10, 25 bond lengths of adatoms on metals, Si and Ge were off by a mean 1.3% (0.03 Å), and the commonest site was right in all 30 layers, though for I on Ni(100) the lowest structure was a rebuilt one, and not the measured overlayer. It overbound H, O, Cl and I on metals by a mean 12% of the bond to the free atom (0.41 eV in 14 cases, against a mark of 8%), and by 28% in the four with a halogen. On those 14, rev-vdW-DF2 erred by 12% and RPBE by 5%. They take the lowest calculated coverage, which can be below the measured one. In r²SCAN+rVV10, eight changes of a work function, ionisation energy or electron affinity were off by a mean 38% (0.51 eV, against a mark of 25%), and 11 of 12 measured signs were right. The largest error was 87% (2.6 eV), for O on diamond, where the search found a rebuilt layer that the real surface needn't have. Against nine measured enthalpies of reactions among main-group gases, the bare electronic energies were off by a mean 2% (0.16 eV) in r²SCAN+rVV10, 8% in RPBE, 5% in rev-vdW-DF2 and 2% in HSE06. Against four of tungsten's fluorides, which also lack spin–orbit coupling, r²SCAN+rVV10 overbound by a mean 7% (0.9 eV). Removal energies haven't been checked against measurements, and aren't etch rates. They can jump by several eV between coverages, with how well the hole heals. Of about 1,600 whose remaining atoms another calculation also reached, a fifth were over 10% lower with the rest in its lowest known form. RPBE's removal energies can be far below the others'. In one test each on Si, TiN and HfO₂, relaxing the slabs in RPBE at its own volume raised them by 1, 5 and 19% (up to 0.65 eV), which closed under a fifth of that difference. A second search, twice as hard and from another seed, ended over 0.05 eV a cell above or below the first in 3 of 78 plain overlayers, and in 33 of 76 rebuilt layers. Those 33 differed by a median 3% of the mean reaction energy (0.04 eV), and four by over 10%. On the same structures and one k-point, VASP differed from our DFT code by a mean 0.7% in both 173 reaction energies (0.01 eV) and 100 removal energies (0.03 eV).", "lowest_structure_in_r²SCAN+rVV10": "The added atoms lie on the surface, and break none of its back bonds.", "reaction_energies_eV (negative is downhill)": [{"reaction": "1/2 Br₂(g) → Br(surface)", "mean_from_the_starting_surface": {"r²SCAN+rVV10": -1.87, "RPBE": -1.41, "rev-vdW-DF2": -1.75}, "methods_on_its_sign": "they agree"}, {"reaction": "Br(g) → Br(surface)", "mean_from_the_starting_surface": {"r²SCAN+rVV10": -3.04, "RPBE": -2.53, "rev-vdW-DF2": -2.99}, "methods_on_its_sign": "they agree"}, {"reaction": "HBr(g) → Br(surface) + 1/2 H₂(g)", "mean_from_the_starting_surface": {"r²SCAN+rVV10": -1.35, "RPBE": -0.94, "rev-vdW-DF2": -1.31}, "methods_on_its_sign": "they agree"}], "taking_off_an_atom": {"about": "The energy to take one atom of the surface into the gas, alone or with ligands from within 5 Å. PET-MAD-S ranked up to 12 unlike atoms that have enough within that reach, mostly with only their own and the nearest others, and DFT relaxed what the easiest of those left behind. That had no further search, so each value is an upper bound on its reaction's energy in this cell. A lone atom was taken from a modified site. Bonds and moves are net changes, since a like atom can drop into the hole. Only these products were tried.", "from_this_surface": [{"leaves_as": "Al(g)", "its_unpaired_electrons_in_r²SCAN+rVV10": 1, "energy_eV": {"r²SCAN+rVV10": 3.95, "RPBE": 3.3, "rev-vdW-DF2": 3.49}, "methods_on_the_sign": "they agree", "bonds_cut": {"Al–Al": 8, "Al–Br": 1}, "atoms_tried": 1, "largest_move_of_the_rest_Å": 0.39}, {"leaves_as": "AlBr(g)", "its_unpaired_electrons_in_r²SCAN+rVV10": 0, "energy_eV": {"r²SCAN+rVV10": 2.52, "RPBE": 1.63, "rev-vdW-DF2": 2.03}, "methods_on_the_sign": "they agree", "bonds_cut": {"Al–Al": 8, "Al–Br": 2}, "its_ligands": "It had none of its 1 ligand, and took 1 from other atoms.", "atoms_tried": 3, "largest_move_of_the_rest_Å": 0.19}], "from_the_starting_surface": [{"leaves_as": "Al(g)", "its_unpaired_electrons_in_r²SCAN+rVV10": 1, "energy_eV": {"r²SCAN+rVV10": 4.15, "RPBE": 3.53, "rev-vdW-DF2": 3.69}, "methods_on_the_sign": "they agree", "bonds_cut": {"Al–Al": 8}, "atoms_tried": 1, "largest_move_of_the_rest_Å": 0.09}]}, "the_modified_layer": {"about": "All in r²SCAN+rVV10, as means over each group. For the surface's own atoms, two numbers are the values before and after the modification. Bonds are judged by distance. A back bond joins two of the starting surface's atoms, other than H and terminal groups, and counts as broken once it's 25% longer or another atom has gone into it. ICOHP (more negative for a stronger covalent bond, and not a bond energy) and the bond order ICOBI come from our DFT code's own, still provisional projection, and compare only between bonds of the same elements. Bader's charges are left out where their basins are in doubt. Löwdin's depend on the projection, and show only trends.", "added_atoms": [{"atoms": "1 Br, bonded to 2 Al", "height_over_those_Å": 2.07, "Bader_charge_e": -0.84, "Löwdin_charge_e": -0.11, "Br–Al": {"length_Å": 2.56, "ICOHP_eV": -3.36, "ICOBI": 0.48}}], "lowest_and_highest_added_atom_over_the_starting_top_Å": [2.11, 2.11], "mean_distance_to_the_nearest_like_added_atom_Å": {"Br": 11.28}, "the_surface's_atoms": [{"atoms": "2 Al, bonded to 1 Br of the added atoms", "rise_Å": 0.04, "Bader_charge_e": [0.0, 0.35], "change_of_Löwdin_charge_e": 0.11, "back_bonds_an_atom": {"before": 8.0, "kept": 8.0}, "kept_back_bonds": {"to": "Al", "length_Å": [2.84, 2.869], "ICOHP_eV": [-2.06, -1.86], "ICOBI": [0.32, 0.276]}}], "broken_back_bonds_in_the_cell": 0}, "levels_eV": {"work_function_before_and_after": {"r²SCAN+rVV10": [4.42, 4.46], "RPBE": [4.24, 4.29], "rev-vdW-DF2": [4.44, 4.5]}, "its_change": {"r²SCAN+rVV10": 0.04, "RPBE": 0.05, "rev-vdW-DF2": 0.06}}, "other_structures": {"others_that_r²SCAN+rVV10_relaxed_to_within_0.01_to_0.2_eV_a_cell": 2, "some_with_other_sites_or_bonds (which needn't be the next lowest)": [{"r²SCAN+rVV10_energy_above_this_one_eV_a_cell": 0.03, "added_atoms": "1 Br bonded to 1 Al. Broken bonds of the surface's own: 0."}, {"r²SCAN+rVV10_energy_above_this_one_eV_a_cell": 0.08, "added_atoms": "1 Br bonded to 1 Al. Broken bonds of the surface's own: 7. New ones: 3."}]}, "structure": {"about": "Relaxed in r²SCAN+rVV10, in Cartesian Å, and without its 48 deepest atoms.", "cell": [[11.281, 0.0, 0.0], [0.0, 11.281, 0.0], [0.0, 0.0, 27.0]], "added": ["Br 5.64 7.05 12.16"], "others": ["Al 4.14 7.05 10.09", "Al 7.15 7.05 10.09", "Al 1.40 7.05 10.06", "Al 9.88 7.05 10.06", "Al 1.41 1.41 10.05", "Al 9.87 1.41 10.05", "Al 9.87 9.88 10.05", "Al 9.87 4.22 10.05", "Al 1.41 9.88 10.05", "Al 1.41 4.22 10.05", "Al 7.05 1.41 10.04", "Al 4.23 1.41 10.04", "Al 4.21 4.18 10.02", "Al 4.21 9.92 10.02", "Al 7.07 4.18 10.02", "Al 7.07 9.92 10.02", "Al 5.64 5.65 8.09", "Al 5.64 8.45 8.09", "Al 11.28 8.46 8.01", "Al 11.28 5.64 8.01", "Al 0.00 0.01 8.00", "Al 0.00 2.81 8.00", "Al 8.48 5.63 7.99", "Al 8.48 8.47 7.99", "Al 2.80 8.47 7.99", "Al 2.80 5.63 7.99", "Al 2.82 0.00 7.99", "Al 2.82 2.82 7.99", "Al 8.47 0.00 7.99", "Al 8.47 2.82 7.99", "Al 5.64 2.82 7.99", "Al 5.64 0.00 7.99"]}, "run_times": ["r²SCAN+rVV10 relaxation of the starting surface in our DFT code, with other functionals' single points (80 atoms): 483 s on 16 vCPUs (AMD EPYC).", "r²SCAN+rVV10 relaxations of a gas in our DFT code, with other functionals' single points, 6 runs (1 to 2 atoms): 29 to 1,029 s each on 8 vCPUs (AMD EPYC, AMD EPYC 9755).", "relaxations with the treatment undone, on the learned potential PET-MAD-S (1.6): 36 s on 32 vCPUs (AMD EPYC 9755).", "r²SCAN+rVV10 relaxations of the surfaces that products leave behind, in our DFT code, with other functionals' single points, 2 runs (79 to 80 atoms): 446 to 498 s each on 32 vCPUs (AMD EPYC, Intel Xeon).", "basin hopping on the learned potentials PET-MAD-XS and PET-MAD-S (1.6), 2 runs (81 atoms): 661 to 740 s each on 16 vCPUs (Intel Xeon).", "r²SCAN+rVV10 relaxations of a coverage's candidates in our DFT code, with other functionals' single points (81 atoms): 514 s on 32 vCPUs (AMD EPYC).", "relaxations with a learned potential, and not DFT (81 atoms): 1 s on one shared H100."]}